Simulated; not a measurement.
{"formula": "Ba2InSbO6", "space_group": "Fm-3m", "property": "quasiparticle band gap", "method": {"name": "G₀W₀ from r²SCAN, without phonons or spin–orbit coupling, but for the values that name the coupling", "program": "dft", "known_error": "In our tests on 25 oxides such as SnO₂, CaO and LaAlO₃, G₀W₀ from r²SCAN missed 12 measured band gaps by 0.4 eV on average, either way, and lay 0.3 above 13 edges of absorption."}, "notes": ["For the gap with spin–orbit coupling, each band edge is moved as the coupling moves it in r²SCAN.", "Excitons absorb light below this gap: by some tens of meV in a covalent semiconductor, by up to several tenths of an eV in an oxide, and by 1 to 4 eV where molecular ions or separate groups, such as NO₂⁻ or VO₄³⁻, hold them.", "The DFT code gives the quasiparticle levels, and our own scripts extrapolate them in plane waves and k-points and interpolate them onto a denser mesh of k-points.", "Coordinates of k are in the reciprocal axes of the conventional cell."], "caution": "Some of these results are doubtful; see the notes after them.", "values": {"band_gap_eV": 3.09, "gap_type": "direct, or nearly so", "valence_top_at": "Γ", "conduction_bottom_at": "Γ", "least_direct_gap_eV": 3.09, "numerical_error_eV": 0.07, "quasiparticle_weight_at_valence_top": 0.77, "quasiparticle_weight_at_conduction_bottom": 0.84, "gap_between_the_same_states_in_r²SCAN_eV": 1.66, "gap_between_the_same_states_with_bare_exchange_eV": 11.0, "band_gap_with_spin_orbit_eV": 3.09, "least_direct_gap_with_spin_orbit_eV": 3.09}, "structure": {"cell": {"a": 8.291}, "sites": [["Ba", "8c", 0.25, 0.25, 0.25], ["In", "4a", 0, 0, 0], ["Sb", "4b", 0.5, 0.5, 0.5], ["O", "24e", 0.26, 0, 0]], "relaxed_in": "r²SCAN", "starting_structure": "a calculated one from the Materials Cloud three-dimensional crystals database, as copied in the data set Massive Atomic Diversity"}, "ground_state": {"method": "r²SCAN", "program": "dft", "energy_above_hull_meV_per_atom": 0, "band_gap_eV": 1.66, "band_gap_with_spin_orbit_eV": 1.66, "magnetic_order": "none"}, "notes_on_the_results": {"notes": ["Other k-points, in another valley or along a flat band, lie so near an edge in energy that whether the gap is direct is too close to tell. Taken at face value, the valence band is 0.03 eV lower at a point near k = (0.5, 0, 0) than at Γ.", "On 64 k-points, with the screening and the empty bands cut off at 100 eV, G₀W₀'s gap is an unconverged 2.70 eV. Extrapolating the mesh, from 16 and 64 points, changes that by +0.02 eV. Extrapolating the basis, by runs with harder PAW files and cutoffs of up to 400 eV on a coarser mesh, and by a remainder that is fitted to higher cutoffs in small cells, changes it by +0.36 eV. The numerical error is about ±0.07 eV, mostly from the basis.", "Spin–orbit coupling changes r²SCAN's gap by under 0.02 eV."]}, "run_times": {"this_property": ["G₀W₀@r²SCAN quasiparticle energies with their ground state, 5 runs (10 atoms): from 9 s (16 k-points, 366 bands, 100 eV screening cutoff) to 26 s (4 k-points, 1,405 bands, 260 eV screening cutoff) on 4 vCPUs (AMD EPYC), summing to 81 s.", "G₀W₀@r²SCAN quasiparticle energies with their ground state (10 atoms, 4 k-points, 2,637 bands, 400 eV screening cutoff): 29 s on 16 vCPUs (AMD EPYC).", "r²SCAN single point with band energies (10 atoms, 4×4×4 k-mesh, bands at 4 k-points): 6 s on 4 vCPUs (AMD EPYC).", "r²SCAN+SOC single point with band energies (10 atoms, 4×4×4 k-mesh, with a search for the band edges over many further k-points): 6 s on 16 vCPUs (AMD EPYC).", "Together these used 15 vCPU-minutes."]}}